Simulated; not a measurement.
{"material": "amorphous Sb₃₄Ge₂₉Te₃₇", "family": "selector and phase-change alloys", "design": {"base": "Ge", "second": "Te", "second_percent": 37, "third": "Sb", "third_percent": 34, "fourth": null, "fourth_percent": 0}, "nominal_atomic_percent": {"Ge": 29.0, "Sb": 34.0, "Te": 37.0}, "method": "One cell of this glass, which learned potentials quenched from the melt and DFT then relaxed. One cell's values scatter about the glass's. The melts were cooled under a load, which was chosen to bring six trial glasses near their measured densities. So fast a quench leaves more disorder than a real glass has, and the composition may really crystallise or unmix. VASP then calculated the cells in r²SCAN+rVV10 at one k-point, without spin. A cell counts as relaxed if no force is over 0.15 eV/Å. A learned potential proposes how the ions follow a strain or a field, and directions in which it slides are pinned. That can leave one cell's modulus a fifth too high. The moduli are Voigt's averages, an upper bound. Neighbours are counted within 0.4 Å of the sum of their covalent radii but not across four-membered rings, and their means are over the atoms. The mean bond length averages each kind of bond's median. The formation energy is from the elements' crystals and molecules, whose runs had their own cutoff and k-meshes, with no correction. The electrons' responses are plain r²SCAN's. The spectrum is of independent electrons on a finer mesh, with the empty bands raised by HSE06's shift. Tauc's line is fitted where α is 100,000 to 400,000 per cm. The index is at 1550 nm, from that spectrum alone. The index leaves out the defects' absorption, below the Tauc gap or under 0.25 eV in r²SCAN. A nearly gapless cell's index can be a fifth from the others'.", "check_against_measurements": {"summary": "Against measurements on chalcogenide films and glasses, this method's mean error, and its root-mean-square error in a change, were: density 3% low and 4% (32 cases, and 1 with no value); Young's modulus 14% low and 20% (32 cases); index 7% high and 11% (18 cases); dielectric constant κ 4% high and 24% (8 cases, and 2 with no value); Tauc gap 22% low and 29% (27 cases). Over amorphous materials of all sorts, they were 1% high and 2% for 50 bond lengths, and 1% high and 13% for 53 coordination numbers. Between like materials the Tauc gap did no better than predicting no change. There were too few cases to judge dielectric constant κ. No formation energy or thermal conductivity was compared.", "properties": {"density": {"bar": "met", "least_change_taken_as_resolved": "10%"}, "Young's modulus": {"bar": "missed, with an error in a change of 20%, against a bar of 13% and 44% for predicting no change", "least_change_taken_as_resolved": "22%"}, "refractive index": {"bar": "missed, with an error in a change of 11%, against a bar of 3.5% and 22% for predicting no change", "least_change_taken_as_resolved": "13%"}, "mean bond length": {"bar": "missed, with an error in a change of 2.7% among films, against a bar of 2% and 22% for predicting no change", "least_change_taken_as_resolved": "4%"}, "mean coordination number": {"bar": "missed, with an error in a change of 13% (15% among films), against a bar of 10% and 69% for predicting no change", "least_change_taken_as_resolved": "17%"}}, "failed": {"Tauc gap, between like materials": "an error in a change of 29%, against a bar of 9% and 24% for predicting no change"}}, "atoms_in_the_cell": {"Ge": 29, "Sb": 34, "Te": 37}, "density_g_per_cm3": 5.791, "youngs_modulus_gpa": 33.669, "mean_coordination": 3.08, "mean_bond_length_angstrom": 2.767, "formation_energy_ev_per_atom": 0.079, "bulk_modulus_gpa": 22.46, "shear_modulus_gpa": 13.466, "failures": [], "structure_from_the_learned_potential": {"cubic_cell_side_angstrom": 14.571, "positions_angstrom": {"Ge": [[11.693, 5.07, 10.032], [1.702, 3.728, 13.738], [5.083, 3.289, 8.965], [12.65, 3.478, 6.661], [3.596, 9.526, 13.707], [2.31, 13.55, 8.443], [3.015, 2.56, 10.103], [5.407, 1.248, 13.256], [8.064, 7.238, 7.176], [3.731, 3.842, 0.602], [12.761, 7.774, 12.043], [11.093, 5.179, 7.609], [9.711, 9.1, 0.897], [12.597, 14.428, 2.645], [9.925, 12.714, 12.518], [14.363, 13.379, 8.563], [5.938, 7.429, 8.343], [7.061, 0.59, 11.599], [8.134, 13.593, 7.244], [0.916, 9.525, 8.779], [12.875, 11.206, 10.82], [5.175, 8.283, 4.838], [6.121, 9.363, 14.04], [7.124, 2.173, 9.734], [6.363, 6.322, 1.712], [11.852, 12.219, 1.735], [4.785, 13.113, 5.848], [3.328, 0.893, 11.942], [5.901, 5.464, 9.84]], "Sb": [[13.38, 11.304, 14.255], [8.32, 9.73, 10.941], [1.421, 10.412, 1.872], [12.836, 0.599, 7.176], [3.967, 2.03, 2.632], [11.285, 10.024, 12.684], [8.18, 3.644, 3.079], [0.996, 2.138, 8.364], [0.428, 4.7, 7.06], [11.273, 0.671, 9.669], [5.701, 12.38, 1.546], [12.079, 3.442, 4.084], [0.088, 2.952, 2.821], [1.185, 6.391, 2.961], [13.749, 8.765, 1.082], [2.653, 0.896, 6.344], [8.293, 4.861, 0.429], [5.913, 9.935, 9.279], [11.654, 7.818, 7.132], [0.482, 7.493, 13.392], [1.975, 4.139, 4.627], [4.688, 6.207, 12.099], [0.496, 9.297, 5.717], [2.101, 14.498, 1.873], [9.704, 1.373, 0.858], [0.246, 0.381, 4.086], [10.543, 0.953, 3.962], [10.068, 5.661, 4.019], [7.811, 12.054, 3.682], [3.325, 12.949, 11.109], [5.795, 3.827, 13.54], [6.169, 0.674, 1.207], [2.601, 8.688, 3.884], [6.25, 12.783, 10.719]], "Te": [[9.568, 7.724, 9.273], [4.832, 2.817, 6.458], [9.272, 8.572, 5.318], [8.939, 1.534, 7.91], [13.401, 7.142, 4.708], [13.596, 6.933, 9.601], [8.638, 4.707, 6.826], [3.338, 12.179, 13.87], [9.425, 13.138, 1.168], [9.499, 12.339, 9.838], [6.228, 10.75, 5.815], [13.547, 13.776, 11.106], [12.937, 2.843, 10.616], [13.161, 10.962, 8.139], [2.079, 4.711, 11.286], [9.499, 0.971, 12.443], [3.549, 12.521, 3.392], [12.487, 1.195, 0.364], [14.392, 11.456, 4.029], [5.636, 14.194, 8.373], [14.134, 4.953, 14.451], [6.983, 14.547, 4.784], [11.042, 13.352, 5.851], [1.158, 1.228, 13.345], [10.673, 6.591, 1.299], [7.443, 11.604, 13.378], [3.841, 9.039, 11.018], [2.757, 11.18, 7.455], [3.667, 6.412, 1.121], [11.055, 10.088, 3.031], [0.71, 10.326, 11.427], [8.118, 4.382, 10.773], [10.947, 5.913, 12.419], [7.382, 7.443, 12.785], [6.06, 5.286, 4.082], [3.802, 7.206, 6.922], [7.048, 8.909, 1.973]]}}, "structure_relaxed_by_dft": {"cubic_cell_side_angstrom": 14.651, "positions_angstrom": {"Ge": [[11.652, 5.106, 9.928], [1.644, 3.711, 13.749], [5.161, 3.371, 8.936], [12.804, 3.375, 6.773], [3.571, 9.604, 13.764], [2.156, 13.584, 8.534], [3.094, 2.598, 10.108], [5.533, 1.253, 13.215], [8.134, 7.251, 7.197], [3.664, 3.811, 0.557], [12.756, 7.641, 12.21], [11.192, 5.243, 7.408], [9.596, 9.14, 0.796], [12.791, 14.405, 2.897], [10.474, 13.02, 12.368], [14.247, 13.326, 8.794], [6.014, 7.525, 8.38], [7.295, 0.592, 11.646], [8.41, 13.557, 7.153], [0.977, 9.445, 8.994], [13.002, 11.03, 11.002], [5.126, 8.432, 4.906], [6.126, 9.524, 14.022], [7.172, 2.122, 9.714], [6.255, 6.442, 1.744], [11.738, 12.393, 1.725], [4.888, 13.301, 5.98], [3.44, 0.899, 11.901], [5.986, 5.535, 9.872]], "Sb": [[13.307, 11.322, 14.392], [8.457, 9.899, 10.957], [1.245, 10.577, 2.01], [12.767, 0.09, 6.992], [4.057, 2.016, 2.576], [11.276, 9.905, 12.812], [8.074, 3.637, 3.016], [1.094, 2.094, 8.376], [0.506, 4.7, 7.196], [11.25, 0.675, 9.478], [5.704, 12.501, 1.468], [12.363, 3.642, 4.128], [0.261, 2.908, 2.953], [1.192, 6.434, 3.104], [13.699, 8.809, 1.22], [2.793, 0.862, 6.399], [8.031, 4.913, 0.361], [6.014, 10.078, 9.215], [11.575, 7.98, 7.02], [0.381, 7.423, 13.629], [2.047, 4.247, 4.788], [4.726, 6.349, 12.107], [0.467, 9.31, 5.876], [2.119, 14.576, 1.981], [10.19, 1.679, 1.278], [0.44, 0.337, 4.331], [10.806, 1.202, 4.069], [10.115, 5.582, 3.828], [7.897, 12.264, 3.543], [3.422, 12.998, 11.149], [5.697, 3.86, 13.529], [6.208, 0.688, 1.104], [2.541, 8.814, 3.961], [6.367, 12.908, 10.738]], "Te": [[9.684, 7.831, 9.273], [5.048, 2.853, 6.434], [9.258, 8.661, 5.346], [9.004, 1.537, 7.809], [13.413, 7.285, 4.587], [13.581, 6.993, 9.749], [8.65, 4.719, 6.83], [3.14, 12.232, 13.91], [9.394, 13.566, 1.119], [9.642, 12.418, 9.846], [6.257, 10.85, 5.841], [13.138, 13.657, 11.452], [12.964, 2.856, 10.351], [13.293, 10.84, 8.33], [2.086, 4.764, 11.325], [9.74, 1.031, 12.44], [3.642, 12.662, 3.455], [12.83, 1.069, 0.538], [14.321, 11.508, 4.252], [5.366, 14.469, 8.587], [14.122, 4.856, 14.565], [7.068, 0.013, 4.847], [10.839, 12.825, 6.057], [1.246, 1.178, 13.311], [10.648, 6.657, 1.21], [7.629, 11.618, 13.468], [3.946, 9.149, 11.047], [2.673, 11.163, 7.598], [3.639, 6.43, 1.058], [10.904, 10.21, 2.92], [0.754, 10.276, 11.624], [8.184, 4.366, 10.798], [10.967, 5.715, 12.412], [7.405, 7.554, 12.789], [6.151, 5.494, 4.149], [3.842, 7.261, 6.976], [6.979, 8.984, 1.926]]}}, "run_times": ["melt and quench on a learned NEP in LAMMPS, and an anneal on PET-MAD-S 1.6, 6 runs (100 atoms): 692 to 1,111 s each on 4 vCPUs (AMD EPYC, Intel Xeon).", "r²SCAN+rVV10 relaxation in VASP, 6 runs (100 atoms): 587 to 1,745 s each on 16 vCPUs (AMD EPYC, Intel Xeon).", "r²SCAN response to a field in VASP, with no result, 2 runs: 70 to 8,565 s each on 16 vCPUs (AMD EPYC).", "r²SCAN+rVV10 elastic constants in VASP, 6 runs (100 atoms): 827 to 1,634 s each on 16 vCPUs (AMD EPYC, Intel Xeon).", "HSE06 levels in VASP, 4 runs (100 atoms): 179 to 264 s each on 16 vCPUs (AMD EPYC).", "r²SCAN optical spectrum in VASP, 4 runs (100 atoms): 389 to 1,332 s each on 16 vCPUs (AMD EPYC, Intel Xeon).", "r²SCAN response to a field in VASP, 2 runs (100 atoms): 2,969 to 5,701 s each on 16 vCPUs (Intel Xeon).", "r²SCAN+rVV10 force constants in VASP, 2 runs (100 atoms): 543 to 686 s each on 16 vCPUs (AMD EPYC)."]}